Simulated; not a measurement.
{"formula": "Ti4GaC3", "space_group": "P6_3/mmc", "property": "Raman spectrum", "method": {"name": "harmonic modes at Γ, from force constants by perturbation theory in r²SCAN", "program": "The DFT code, with our own scripts for the modes and their symmetries", "known_error": "In our tests on 8 metals, half of 23 measured Raman lines were met within 2.1%, but three were 13 to 15% off."}, "notes": ["Only a few kinds of bond are examined in naming a mode's motion, so it may also stretch others.", "The lines' areas aren't calculated.", "The k-points can move a metal's low modes far: in our tests a denser mesh raised one by half in one metal, and made a large imaginary one real in another."], "caution": "Some of these results are doubtful; see the notes after them.", "values": {"lines_allowed_by_symmetry": 10, "strongest_line_cm-1": null, "strongest_line_percent_of_area": null, "strongest_line_efficiency_1e-9_per_cm_per_sr": null, "total_efficiency_1e-9_per_cm_per_sr": null, "lines": [{"frequency_cm-1": 78, "symmetry": "E2g", "kinetic_energy_and_motion": "Ga 77%, Ti 20%"}, {"frequency_cm-1": 145, "symmetry": "E1g", "kinetic_energy_and_motion": "Ti 89%"}, {"frequency_cm-1": 150, "symmetry": "E2g", "kinetic_energy_and_motion": "Ti 69%, Ga 23%"}, {"frequency_cm-1": 221, "symmetry": "A1g", "kinetic_energy_and_motion": "Ti 90%"}, {"frequency_cm-1": 272, "symmetry": "E2g", "kinetic_energy_and_motion": "Ti 100%"}, {"frequency_cm-1": 272, "symmetry": "E1g", "kinetic_energy_and_motion": "Ti 100%"}, {"frequency_cm-1": 440, "symmetry": "A1g", "kinetic_energy_and_motion": "Ti 100%"}, {"frequency_cm-1": 601, "symmetry": "E2g", "kinetic_energy_and_motion": "C 88%; stretches Ti–C"}, {"frequency_cm-1": 601, "symmetry": "E1g", "kinetic_energy_and_motion": "C 89%; stretches Ti–C"}, {"frequency_cm-1": 629, "symmetry": "A1g", "kinetic_energy_and_motion": "C 90%; stretches Ti–C"}], "optical_modes_by_where_symmetry_allows_them": {"Raman": "3A1g + 3E1g + 4E2g", "infrared": "4A2u + 4E1u", "neither Raman nor infrared": "4B1g + 4B2u + 4E2u"}}, "structure": {"cell": {"a": 3.08, "c": 23.174}, "sites": [["Ti", "4e", 0, 0, 0.1554], ["Ti", "4f", "1/3", "2/3", 0.0517], ["Ga", "2c", "1/3", "2/3", 0.25], ["C", "2a", 0, 0, 0], ["C", "4f", "1/3", "2/3", 0.6099]], "relaxed_in": "r²SCAN", "starting_structure": "a calculated one from the Materials Project"}, "ground_state": {"method": "r²SCAN", "program": "dft", "energy_above_hull_meV_per_atom": 0, "magnetic_order": "none"}, "notes_on_the_results": {"notes": ["In r²SCAN the crystal has no gap, so any laser would be in resonance.", "A separate calculation of its harmonic spectrum, by frozen waves, found no imaginary mode at its own wavevectors."]}, "run_times": {"this_property": ["r²SCAN DFPT Γ-point phonons with their ground state (16 atoms, 768 k-points): 32 min on 16 vCPUs (Intel Xeon)."]}}